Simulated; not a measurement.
{"formula": "AgPdF4", "space_group": "C2/m", "property": "band gap", "method": {"name": "HSE06, without phonons or spin–orbit coupling", "program": "dft", "known_error": "In our one test on a magnet of a 4d or 5d metal HSE06's gap was about 2 eV wider than the measured one, and in 44 magnetic insulators of 3d metals it missed by 0.7 eV on average."}, "notes": ["Whether the gap is direct is judged in the zone of the magnetic cell, which is twice as large as the crystal's primitive cell and folds its bands.", "The remaining notes are on the crystal's structure and ground state.", "r²SCAN can choose the wrong magnetic order, or give one to a crystal that really has none."], "structure": {"cell": {"a": 7.302, "b": 7.211, "c": 3.362, "beta": 91.05}, "sites": [["Ag", "2a", 0, 0, 0], ["Pd", "2d", 0, 0.5, 0.5], ["F", "4h", 0, 0.2284, 0.5], ["F", "4i", 0.324, 0, 0.0283]], "relaxed_in": "r²SCAN", "starting_structure": "a calculated one, made by putting other elements into a structure from the Materials Project or the Crystallography Open Database and relaxing it with the learned potential PET-OMat"}, "values": {"band_gap_eV": 1.53, "gap_type": "direct", "least_direct_gap_eV": 1.53, "sizes_of_the_largest_moments_within_atomic_spheres_μB": {"Pd": 0.65}}, "ground_state": {"method": "r²SCAN", "program": "dft", "energy_above_hull_meV_per_atom": 31, "band_gap_eV": 0.43, "magnetic_order": "antiferromagnetic"}, "notes_on_the_results": {"notes": ["The remaining notes are on the crystal's structure and ground state.", "Another structure of this formula, one from Alexandria in space group P2_1/c, lies 19 meV per atom below the crystal."]}, "run_times": {"this_property": ["HSE06 single point with band energies (12 atoms, 36 k-points, bands at 7 k-points, spin-polarised): 32 s on 16 vCPUs (AMD EPYC)."]}}